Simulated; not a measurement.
{"formula": "Tb2Te4O11", "space_group": "C2/c", "property": "Bader charges", "method": {"name": "r²SCAN, with Bader's analysis of the density", "program": "our DFT code", "known_error": "In our tests on ten compounds of lanthanides with 4f in the core, our DFT code's charge on the lanthanide was 0.03 to 0.08 e higher than VASP's, and no other element's differed by more."}, "notes": ["A Bader charge is not an oxidation state: in a salt it's usually smaller, and in an alloy it also counts how the atoms share the space.", "Our own script averages the atoms' charges, and gives any maximum of the density on a bond between two like atoms of a non-metal or metalloid to those atoms.", "The values leave out spin–orbit coupling.", "The remaining notes are on the crystal's structure and ground state.", "Tb is calculated as trivalent, with its 4f electrons held in the core, so their moment and levels are left out. Its PAW file is pslibrary's, regenerated with an added f projector that was set by agreement with VASP.", "Tb's filled 4f level can really lie above the anions' bands, and narrow the gap greatly.", "The gap in r²SCAN is usually too narrow, unless a real 4f level lies inside it.", "The ground state's values with spin–orbit coupling are our DFT code's without it, plus the changes that VASP finds in r²SCAN, since our DFT code can't add it with our PAW files that hold 4f electrons in the core."], "structure": {"cell": {"a": 12.424, "b": 5.141, "c": 16.164, "beta": 105.66}, "sites": [["Tb", "8f", 0.1183, 0.2478, 0.0365], ["Te", "8f", 0.1208, 0.2213, 0.6987], ["Te", "8f", 0.1291, 0.2192, 0.3743], ["O", "4e", 0, 0.6516, 0.25], ["O", "8f", 0.0239, 0.0836, 0.5961], ["O", "8f", 0.0707, 0.3884, 0.4551], ["O", "8f", 0.1466, 0.4447, 0.1676], ["O", "8f", 0.2079, 0.0444, 0.9461], ["O", "8f", 0.2468, 0.0642, 0.6261]], "relaxed_in": "r²SCAN", "starting_structure": "a measured one from the Crystallography Open Database"}, "values": {"mean_charges_e": {"Tb": 2.29, "Te": 2.36, "O": -1.27}, "mean_basin_volumes_Å3": {"Tb": 13.3, "Te": 17.5, "O": 13.8}}, "ground_state": {"method": "r²SCAN", "program": "our DFT code", "energy_above_hull_meV_per_atom": 0, "magnetic_order_without_4f_moments": "none"}, "run_times": {"this_property": ["Our DFT code, r²SCAN single point with Bader charges (34 atoms, 108 k-points): 33 s on 16 vCPUs (AMD EPYC)."]}}